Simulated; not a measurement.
{"step": "SiCl2CH3* → CH3* + SiCl2*", "face": "CoSi₂(111)", "about": "Part of a network of reactions for the thermal atomic layer deposition of CoSi2 on itself. The slab was cut from the crystal at rev-vdW-DF2's lattice (a = 5.349 Å), and is 10.7 Å thick, with its lowest 50% of atoms held and Si outermost. In rev-vdW-DF2 it had the lowest surface energy of 18 endings of 9 low-index faces that aren't polar, each in its smallest cell, at chemical potentials midway between those of the film's equilibria with its two neighbouring solids. In rev-vdW-DF2's tests of this slab with Cl, CO and an adatom, a finer k-mesh than the energies' moved an energy of adsorption by up to 0.02 eV (1.6%), a wider cell (where the site was the same) by 0.01 eV (1.2%), and more held layers by 0.09 eV (7.5%), where the percentages are of those energies' mean size.", "method": "Plane-wave PAW DFT in our DFT code. rev-vdW-DF2 made the structures and vibrations, from starts that learned potentials proposed, and r²SCAN+rVV10, optB88-vdW and RPBE are single points on those structures. optB88-vdW is close kin to rev-vdW-DF2, so their agreement shows little, and RPBE has no dispersion, so it binds large fragments too weakly. A star marks what is adsorbed. Each fragment is alone in its cell on a clean face, where a film that grows is crowded and rough. Energies are electronic, with no zero-point energy unless they say so. The slab is Co36Si72, with its lowest 54 atoms held, in a cell of 1.12 nm² by 27.5 Å, with a dipole correction. Its k-mesh is 2×2 shifted for structures and 3×3 shifted for energies, which are extrapolated from a Gaussian smearing of 0.2 eV. Each energy had a search for lower electronic states. rev-vdW-DF2's also tested for a magnet, and the other methods have spin only where it found one. Wavenumbers are with the slab held still, so by the reduced mass the stretch of a bond to one of its atoms is too low, by up to about half where that atom is much the lighter. Reactants and products are each at their lowest found, and apart, from runs that aren't among those timed here. Atoms count as bonded within 1.22 times the sum of their covalent radii plus 0.1 Å, and hollows of different stacking aren't told apart.", "search": "The learned potential PET-MAD began 18 scans and 40 guesses with the bonds half made, and refined the lowest, which it also tried at 24 other places. Another learned potential climbed from 32 copies of the lowest tops. DFT tried 1 of the lowest paths, and a lower one may exist. Moves between sites and conformers are taken to be faster than the step. One calculator jumped between all these structures, which is the likely cause of any warning on its trajectory's energy.", "known_errors": ["Against 15 barriers of small molecules on Ru, Rh, Ir and NiAl, derived from measurements (three are those of functionals that match molecular beams, one of them RPBE), the mean absolute error was 0.41 eV (46% of the mean size) in rev-vdW-DF2, 0.50 (55%) in r²SCAN+rVV10, 0.35 (39%) in optB88-vdW and 0.16 (18%) in RPBE. On average rev-vdW-DF2 put the 7 from the gas 0.56 eV (77%) too low, the 5 splittings on the surface 0.29 eV (31%) too low and the 3 recombinations 0.28 eV (22%) too high. In rev-vdW-DF2, 29 differences between them of over 0.2 eV (0.87 on average) were 58% off, and 86% had the right sign. So rev-vdW-DF2 missed our pass mark (0.2 eV and 25%, with differences under 50% off and 85% right in sign). RPBE met it. Trends between faces are barely tested. No measured case had a halogen, a precursor or a large ligand, or was on Mo or a silicide.", "A random 162 steps were searched again on PET-MAD alone, about three times as hard and from another seed. In rev-vdW-DF2 its top was over 0.1 eV lower (about 14% of a typical barrier) in 24, and that much higher in 11. Only 10 of the lower ones were converged saddles that lead to the products, and those were at most 0.5 eV lower.", "As a test of the program alone, VASP made r²SCAN+rVV10 single points on the same structures for 1099 steps of smaller fragments without spin. Its barriers differed from our DFT code's by a mean 0.004 eV (0.6% of their mean size), and by at most 0.03."], "outcome": "The top is a saddle that was converged on DFT's forces, with a negative curvature along its mode. DFT relaxations from its two sides gave the structures before and after it. Those could stop at 0.05 eV/Å, so either may be a shelf and no true minimum.", "top_above_the_reactants_eV": {"rev-vdW-DF2": 0.87, "r²SCAN+rVV10": 0.79, "optB88-vdW": 0.95, "RPBE": 0.88, "range": "0.16 eV, 18% of their mean size (0.16 eV without RPBE)"}, "reaction_energy_eV": {"rev-vdW-DF2": 0.14, "r²SCAN+rVV10": -0.02, "optB88-vdW": 0.18, "RPBE": 0.09, "range": "0.20 eV, 186% of their mean size (0.20 eV without RPBE)", "signs": "too near zero to tell"}, "rates": {"about": "By transition-state theory, at kT/h over the highest in free energy of the top and the two sides, with no tunnelling, diffusion or count of equivalent paths. Where two fragments meet, a constant is per site, and is to be multiplied by both coverages. The adsorbate's atoms vibrate harmonically on a rigid slab, with imaginary modes and those under 50 cm⁻¹ raised to that, which understates the entropy of what is loosely bound.", "°C": [200, 300, 400], "forward": {"rev-vdW-DF2_zero_point_change_to_the_top_eV": -0.03, "rev-vdW-DF2_prefactor_over_the_top_at_300_°C_per_s": "1.4e+12", "log10_rate_constant_per_s": {"rev-vdW-DF2": [3.2, 4.8, 5.9], "r²SCAN+rVV10": [4.0, 5.4, 6.5], "optB88-vdW": [2.3, 4.0, 5.3], "RPBE": [3.1, 4.7, 5.8], "range": [1.7, 1.4, 1.2], "range_without_RPBE": [1.7, 1.4, 1.2]}}, "backward": {"rev-vdW-DF2_zero_point_change_to_the_top_eV": -0.02, "rev-vdW-DF2_prefactor_over_the_top_at_300_°C_per_s": "1.3e+12", "log10_rate_constant_per_s": {"rev-vdW-DF2": [4.5, 5.9, 6.8], "r²SCAN+rVV10": [3.7, 5.1, 6.2], "optB88-vdW": [4.1, 5.5, 6.5], "RPBE": [3.9, 5.3, 6.3], "range": [0.8, 0.8, 0.6], "range_without_RPBE": [0.8, 0.8, 0.6]}}}, "in_rev-vdW-DF2": {"apart": {"SiCl2CH3*": "Si to 1 Co", "CH3*": "C to 1 Si", "SiCl2*": "Si to 1 Co and 1 Si"}, "along_the_path": {"before": {"eV_against_the_top_on_the_structures_mesh": -0.88, "parting_C1–Si5_Å": 1.88, "bonded": "Si to 1 Co"}, "top": {"eV_against_the_top_on_the_structures_mesh": 0.0, "parting_C1–Si5_Å": 2.26, "bonded": "C to 1 Si; Si to 1 Co and 1 Si"}, "after": {"eV_against_the_top_on_the_structures_mesh": -0.43, "parting_C1–Si5_Å": 3.42, "bonded": "C to 1 Si; Si to 1 Co and 1 Si"}}, "at_the_top": {"bonds_to_the_slab_Å": {"C1–Si(s)": [2.13], "Si5–Co(s)": [2.19], "Si5–Si(s)": [2.49]}, "own_bonds_Å": {"C1–H2": 1.1, "C1–H3": 1.1, "C1–H4": 1.09, "C1–Si5": 2.26, "Si5–Cl6": 2.1, "Si5–Cl7": 2.09}, "bader_charge_e": -0.27, "bader_charges_e": {"C1": -0.72, "H2": 0.07, "H3": 0.07, "H4": 0.06, "Si5": 1.7, "Cl6": -0.73, "Cl7": -0.72}, "work_function_eV": {"clean": 5.15, "with_it": 4.91}, "d_band_centre_of_the_bonded_atoms_when_clean_eV": -1.26, "largest_move_of_a_slab_atom_Å": 0.24, "wavenumbers_cm-1": "194i 29 71 78 123 136 203 225 249 294 364 486 513 641 717 1198 1352 1383 2912 2957 3062", "structure_Å": "C1 0.00 0.00 2.19; H2 0.72 -0.81 1.98; H3 -0.54 -0.38 3.08; H4 0.55 0.92 2.43; Si5 -2.07 0.76 1.71; Cl6 -3.09 -0.68 2.86; Cl7 -1.88 2.34 3.06; Si(s) -0.37 -0.08 0.09; Co(s) -2.36 1.02 -0.44"}}, "run_times": ["a search for a fragment's poses with the learned potential PET-MAD (115 atoms): 587 s on 16 vCPUs (AMD EPYC).", "a search for a step's saddles with the learned potential PET-MAD (115 atoms): 2,141 s on 16 vCPUs (Intel Xeon).", "rev-vdW-DF2 search for a saddle and its ends in our DFT code, with the learned potential PET-MAD choosing the steps (115 atoms): 570 s on 16 vCPUs (AMD EPYC).", "rev-vdW-DF2 relaxation of a slab in our DFT code (108 atoms): 32 s on 16 vCPUs (AMD EPYC).", "rev-vdW-DF2 single point on a slab in our DFT code, with a search for lower electronic states, 3 runs (108 to 115 atoms): 19 to 492 s each on 16 vCPUs (AMD EPYC, Intel Xeon).", "r²SCAN+rVV10 single point on a slab in our DFT code, with a search for lower electronic states, 2 runs (108 to 115 atoms): 115 to 181 s each on 16 vCPUs (AMD EPYC).", "optB88-vdW single point on a slab in our DFT code, with a search for lower electronic states, 2 runs (108 to 115 atoms): 45 to 59 s each on 16 vCPUs (AMD EPYC).", "RPBE single point on a slab in our DFT code, with a search for lower electronic states, 2 runs (108 to 115 atoms): 34 to 49 s each on 16 vCPUs (AMD EPYC).", "searches for saddles and their ends with a learned potential, and not DFT (115 atoms): 8 s on one shared H100.", "rev-vdW-DF2 force constants of an adsorbate by finite differences in our DFT code, 2 runs (115 atoms): 361 to 521 s each on 16 vCPUs (AMD EPYC)."]}